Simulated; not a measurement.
{"material": "amorphous SiO₂/largely crystalline HfO₂ with an oxide layer of 50% Gd and 50% Tm", "family": "dipole layers between amorphous silica and largely crystalline hafnia", "design": {"dopant": "Tm", "codopant": "Gd", "share": 50}, "added_cations_1e14_per_cm2": {"Gd": 3.63, "Tm": 3.63}, "method": "Learned potentials made this structure. NEP89 quenched the two films, and PET-MAD relaxed them, and then, with every mass set to 25 u, melted the middle of the stack at 5000 K, held it at 3200 K for 4.5 ps, cooled it to 1400 K in 9 ps and then to 100 K, and relaxed it. r²SCAN in VASP at 420 eV (PAW, Γ point, dipole correction) then relaxed it for up to 12 steps, towards 0.12 eV/Å. Atoms tagged 0 stayed where the potentials put them, and those tagged 2 moved as one body. A threshold shift is the vacuum step of a blank, which is the same stack with a layer of HfO₂, less this stack's. The learned potential is poor for open 4f shells, so it melted Y in place of Gd, and only the DFT relaxation tells the two apart. There Gd is trivalent, with its 4f electrons held in the core, so their levels are left out of the gap. The learned potential is poor for open 4f shells, so it melted Lu in place of Tm, and only the DFT relaxation tells the two apart. There Tm is trivalent, with its 4f electrons held in the core, so their levels are left out of the gap. Our DFT code has no PAW file of Eu, Gd or Yb with 4f in the core, so VASP calculated these cells. The undoped ones are our DFT code's.", "check_against_measurements": "This method missed its check: for six elements, differences between mean shifts were 0.32 V off, where 0.25 was allowed and predicting no change gives 0.44. That supports a large change's direction, and not its size. The other quantities are unchecked. Measured with Gd alone, in other stacks: about −0.35 V from a cap of unknown dose, though +0.11 V without the gate's silicon overlayer (Caraveo-Frescas et al., Applied Physics Letters, 2012). No measured shift was compared for Tm.", "limits": "There is no silicon channel, gate metal or fixed charge, and the layer was put at the interface by hand. The potentials have no explicit long-range electrostatics. PET-MAD's energies favour large dipoles more than r²SCAN's do, so it probably exaggerates differences between layers. The slab's free faces can set its gap. The melt's height is fixed by an assumed volume for each oxide, which the added thickness mostly repeats.", "note": "This is one small glass. Its step scatters from glass to glass by 0.6 to 1.2 V, depending on the layer, so only the mean of many is a prediction. A state's shares are of its weight inside VASP's PAW spheres, and another division would give other shares.", "caution": "Some of these results are doubtful; see the notes after them.", "zero_of_the_shifts": "The blank only adds HfO₂ to HfO₂, which should shift nothing, yet its vacuum step lies 0.26 ± 0.05 V from that of the stack with no layer, for an unknown cause. So the zero of these shifts is unsure by about that much, and those from the blank were mostly more negative than the measured ones.", "threshold_shift_of_all_cells_V": {"mean": -0.281, "standard_error": 0.082, "cells": 128, "mean_from_the_stack_with_no_layer": -0.016}, "r2SCAN": {"vacuum_step_hafnia_less_silica_eV": 0.218, "slab_gap_eV": 3.596, "highest_filled_state_shares": {"O": 0.95, "Si": 0.0, "Hf": 0.05, "Tm": 0.0, "Gd": 0.0}, "lowest_empty_state_shares": {"O": 0.51, "Si": 0.44, "Hf": 0.0, "Tm": 0.02, "Gd": 0.02}, "threshold_shift_V": -1.014, "largest_force_left_eV_per_angstrom": 0.093, "dopants": {"Gd": {"effective_coordination_number": 4.47, "oxygen_bond_angstrom": 2.247, "share_of_its_oxygens_on_Si": 0.39, "share_of_its_oxygens_on_Hf": 0.5}, "Tm": {"effective_coordination_number": 5.03, "oxygen_bond_angstrom": 2.211, "share_of_its_oxygens_on_Si": 0.42, "share_of_its_oxygens_on_Hf": 0.47}}, "Si_O_Si_bridges": 44, "oxygens_on_one_Si": 8, "O_O_bonds": 0}, "structure_from_the_learned_potentials": {"cell_angstrom": [10.5, 10.5, 29.0], "elements": "O Si O O Si O O O Si O O O Si Si O O Si O O Si Si Si O O O O O O O Si Si O O Si O Si Si O Si O O O O O O O Si O O Si O Si O Si O Si O O O Si O O O Si O O Si Si O O O O O O Hf O O Hf O Hf O Hf O O Hf O O O O O O Hf O O Hf Hf O O Hf O Hf O O O O O O Hf Hf Hf O Hf O Hf Hf O Hf O O O O Hf O O O Hf Hf O O Hf O O O Hf O O Hf O O O Hf O O O O Tm O Gd O Gd O Tm O Tm Gd O O Tm O O Gd O O O", "tags": "11101001111001111000000001101101110011010000100011111010011010010000101122212222121121212211212111112211211111222112112211221221122212111222122111111111111111111111", "positions_angstrom": [[0.692, 0.058, 14.339], [9.759, 0.561, 13.735], [5.993, 6.212, 9.061], [5.727, 4.44, 7.293], [3.031, 8.157, 11.061], [9.86, 3.636, 5.894], [4.069, 10.345, 7.632], [7.524, 5.181, 13.929], [0.776, 2.368, 11.782], [6.751, 3.803, 9.591], [8.03, 3.462, 16.423], [3.89, 1.062, 5.29], [5.192, 7.603, 6.078], [6.064, 1.122, 10.992], [0.386, 5.856, 10.246], [3.115, 5.846, 9.2], [1.572, 6.465, 9.298], [2.062, 2.992, 5.642], [9.553, 6.292, 6.052], [6.739, 4.906, 8.451], [4.602, 10.347, 6.087], [10.162, 10.208, 6.519], [0.714, 2.523, 7.83], [4.682, 3.587, 5.205], [3.867, 2.398, 7.548], [8.881, 9.829, 13.119], [2.128, 1.553, 12.284], [0.279, 1.008, 5.722], [8.854, 2.233, 9.17], [8.335, 8.337, 9.408], [3.622, 2.554, 5.929], [1.818, 7.948, 9.965], [4.692, 1.451, 11.801], [7.751, 9.234, 12.089], [6.201, 0.14, 6.254], [4.479, 6.776, 8.921], [9.419, 5.832, 10.988], [0.542, 1.736, 10.293], [4.22, 1.172, 8.574], [3.122, 1.058, 9.777], [7.399, 4.626, 5.317], [4.439, 8.884, 5.38], [8.222, 4.952, 7.764], [5.248, 6.187, 5.283], [5.656, 1.176, 9.397], [1.017, 6.368, 7.759], [5.783, 4.693, 5.701], [9.318, 7.638, 8.387], [8.298, 6.82, 10.32], [8.94, 5.949, 14.103], [3.068, 9.701, 11.667], [3.256, 0.815, 11.387], [10.044, 1.794, 12.707], [8.778, 4.847, 6.218], [6.551, 10.245, 11.638], [7.301, 9.563, 6.757], [8.658, 9.953, 5.978], [8.908, 4.272, 10.958], [2.741, 7.332, 12.432], [10.303, 7.266, 7.143], [7.274, 2.176, 11.384], [10.142, 0.188, 8.074], [4.367, 7.405, 7.448], [8.036, 3.108, 10.26], [7.586, 9.566, 8.36], [0.325, 8.695, 6.489], [10.347, 1.604, 8.841], [0.586, 2.57, 6.214], [7.047, 7.932, 12.654], [6.732, 8.081, 6.355], [8.644, 9.234, 10.691], [4.375, 7.857, 10.169], [8.764, 9.426, 21.78], [5.265, 6.704, 21.979], [1.766, 8.178, 23.365], [7.033, 5.448, 20.113], [3.507, 1.782, 23.789], [0.012, 0.341, 22.259], [5.258, 4.174, 21.783], [0.012, 5.59, 22.266], [9.112, 5.798, 17.713], [5.267, 8.177, 23.37], [3.386, 5.453, 20.222], [4.869, 5.944, 18.035], [7.013, 0.34, 22.266], [1.161, 4.936, 17.628], [7.011, 1.779, 23.794], [0.556, 2.216, 16.611], [0.015, 9.473, 23.732], [1.763, 6.703, 21.977], [5.999, 2.971, 18.931], [8.773, 6.367, 19.558], [1.762, 1.454, 21.973], [1.515, 2.482, 19.431], [8.759, 2.926, 23.37], [1.613, 8.9, 19.551], [4.004, 0.37, 20.023], [3.596, 0.372, 14.309], [7.459, 2.252, 17.902], [3.595, 8.265, 19.566], [1.759, 2.925, 23.366], [7.018, 9.473, 23.742], [1.814, 7.73, 17.871], [9.381, 3.028, 18.565], [3.514, 7.033, 23.789], [3.35, 8.927, 15.891], [3.554, 1.452, 16.726], [5.194, 4.696, 19.55], [0.113, 1.382, 18.454], [4.746, 10.418, 15.872], [0.011, 1.778, 23.79], [3.513, 5.59, 22.264], [8.764, 6.704, 21.978], [3.243, 1.604, 18.684], [1.746, 4.506, 19.524], [8.762, 1.456, 21.977], [3.832, 7.636, 17.392], [10.178, 8.002, 19.698], [3.517, 9.476, 23.741], [0.016, 7.031, 23.793], [5.136, 9.225, 17.707], [8.707, 9.507, 19.452], [5.27, 9.424, 21.784], [5.263, 1.452, 21.98], [3.558, 3.623, 18.51], [8.766, 8.177, 23.367], [7.012, 5.589, 22.267], [0.014, 5.421, 20.157], [1.169, 7.333, 14.786], [3.512, 0.34, 22.263], [7.002, 4.222, 23.744], [1.769, 9.425, 21.779], [5.369, 3.295, 15.127], [5.259, 2.928, 23.369], [6.975, 0.098, 20.05], [10.426, 0.082, 20.085], [5.447, 9.241, 19.715], [8.753, 4.176, 21.786], [7.017, 7.03, 23.795], [1.759, 4.174, 21.783], [10.017, 4.042, 16.871], [0.005, 4.222, 23.74], [3.508, 4.225, 23.741], [6.263, 9.22, 15.159], [2.414, 3.953, 14.859], [6.374, 7.197, 14.502], [7.298, 8.039, 19.561], [4.082, 4.459, 16.251], [1.041, 3.89, 12.101], [1.519, 5.488, 13.554], [10.044, 5.056, 14.967], [2.278, 8.989, 14.054], [4.544, 6.557, 15.594], [2.151, 1.819, 15.023], [10.475, 7.267, 16.637], [8.591, 7.268, 14.988], [8.727, 1.14, 14.847], [8.0, 10.006, 16.078], [6.502, 0.986, 16.617], [1.791, 0.066, 18.367], [7.238, 3.024, 14.474], [8.718, 0.617, 18.047], [9.131, 8.802, 17.43], [9.7, 6.154, 12.611]]}, "structure_after_r2SCAN": {"cell_angstrom": [10.5, 10.5, 29.0], "elements": "O Si O O Si O O O Si O O O Si Si O O Si O O Si Si Si O O O O O O O Si Si O O Si O Si Si O Si O O O O O O O Si O O Si O Si O Si O Si O O O Si O O O Si O O Si Si O O O O O O Hf O O Hf O Hf O Hf O O Hf O O O O O O Hf O O Hf Hf O O Hf O Hf O O O O O O Hf Hf Hf O Hf O Hf Hf O Hf O O O O Hf O O O Hf Hf O O Hf O O O Hf O O Hf O O O Hf O O O O Tm O Gd O Gd O Tm O Tm Gd O O Tm O O Gd O O O", "tags": "11101001111001111000000001101101110011010000100011111010011010010000101122212222121121212211212111112211211111222112112211221221122212111222122111111111111111111111", "positions_angstrom": [[0.772, 0.014, 14.136], [9.818, 0.523, 13.632], [5.98, 6.198, 9.06], [5.727, 4.44, 7.293], [3.052, 8.213, 10.961], [9.86, 3.636, 5.894], [4.069, 10.345, 7.632], [7.578, 5.165, 13.706], [0.78, 2.368, 11.703], [6.742, 3.788, 9.571], [8.12, 3.391, 16.11], [3.89, 1.062, 5.29], [5.192, 7.603, 6.078], [6.092, 1.136, 10.952], [0.382, 5.908, 10.203], [3.12, 5.857, 9.216], [1.581, 6.489, 9.281], [2.062, 2.992, 5.642], [9.553, 6.292, 6.052], [6.739, 4.906, 8.451], [4.602, 10.347, 6.087], [10.162, 10.208, 6.519], [0.714, 2.523, 7.83], [4.682, 3.587, 5.205], [3.867, 2.398, 7.548], [8.887, 9.775, 13.089], [2.16, 1.629, 12.254], [0.279, 1.008, 5.722], [8.865, 2.245, 9.163], [8.333, 8.344, 9.392], [3.622, 2.554, 5.929], [1.834, 7.999, 9.873], [4.736, 1.485, 11.764], [7.778, 9.222, 12.018], [6.201, 0.14, 6.254], [4.479, 6.776, 8.921], [9.409, 5.87, 10.923], [0.579, 1.647, 10.258], [4.22, 1.172, 8.574], [3.142, 1.11, 9.78], [7.399, 4.626, 5.317], [4.439, 8.884, 5.38], [8.222, 4.952, 7.764], [5.248, 6.187, 5.283], [5.678, 1.18, 9.359], [1.017, 6.368, 7.759], [5.783, 4.693, 5.701], [9.318, 7.638, 8.387], [8.261, 6.825, 10.253], [8.96, 5.97, 13.965], [3.05, 9.739, 11.575], [3.291, 0.852, 11.393], [10.044, 1.767, 12.597], [8.778, 4.847, 6.218], [6.602, 10.267, 11.578], [7.301, 9.563, 6.757], [8.658, 9.953, 5.978], [8.904, 4.311, 10.897], [2.815, 7.338, 12.296], [10.303, 7.266, 7.143], [7.29, 2.202, 11.373], [10.142, 0.188, 8.074], [4.367, 7.405, 7.448], [8.044, 3.129, 10.243], [7.586, 9.566, 8.36], [0.325, 8.695, 6.489], [10.347, 1.604, 8.841], [0.586, 2.57, 6.214], [7.042, 7.895, 12.443], [6.732, 8.081, 6.355], [8.71, 9.248, 10.65], [4.405, 7.925, 10.094], [8.87, 9.4, 21.426], [5.37, 6.678, 21.625], [1.871, 8.152, 23.011], [7.124, 5.434, 19.79], [3.612, 1.756, 23.435], [0.117, 0.315, 21.905], [5.363, 4.148, 21.428], [0.117, 5.564, 21.912], [9.166, 5.694, 17.472], [5.372, 8.151, 23.015], [3.488, 5.444, 19.879], [4.993, 5.918, 17.737], [7.118, 0.314, 21.912], [1.246, 4.891, 17.328], [7.116, 1.753, 23.44], [0.647, 2.196, 16.312], [0.12, 9.447, 23.378], [1.868, 6.677, 21.623], [6.125, 2.994, 18.526], [8.867, 6.332, 19.288], [1.867, 1.428, 21.619], [1.558, 2.453, 19.081], [8.864, 2.9, 23.016], [1.711, 8.888, 19.268], [4.067, 0.361, 19.704], [3.686, 0.303, 14.053], [7.555, 2.161, 17.564], [3.724, 8.29, 19.247], [1.864, 2.899, 23.012], [7.123, 9.447, 23.388], [1.936, 7.647, 17.669], [9.439, 2.934, 18.258], [3.62, 7.007, 23.435], [3.381, 8.949, 15.756], [3.661, 1.458, 16.448], [5.308, 4.656, 19.244], [0.184, 1.323, 18.117], [4.827, 10.38, 15.628], [0.117, 1.752, 23.436], [3.618, 5.564, 21.91], [8.869, 6.678, 21.624], [3.277, 1.559, 18.388], [1.851, 4.464, 19.22], [8.867, 1.43, 21.622], [3.929, 7.608, 17.172], [10.293, 7.967, 19.387], [3.622, 9.45, 23.386], [0.121, 7.005, 23.439], [5.325, 9.15, 17.399], [8.811, 9.467, 19.155], [5.375, 9.398, 21.43], [5.368, 1.426, 21.626], [3.65, 3.564, 18.283], [8.871, 8.151, 23.012], [7.117, 5.563, 21.913], [0.121, 5.396, 19.825], [1.176, 7.34, 14.585], [3.617, 0.314, 21.909], [7.108, 4.196, 23.389], [1.874, 9.399, 21.425], [5.402, 3.3, 14.774], [5.364, 2.902, 23.014], [7.073, 0.094, 19.702], [10.534, 0.044, 19.754], [5.595, 9.196, 19.4], [8.859, 4.15, 21.431], [7.122, 7.004, 23.44], [1.865, 4.148, 21.429], [10.064, 3.991, 16.627], [0.11, 4.196, 23.385], [3.613, 4.199, 23.386], [6.24, 9.146, 14.828], [2.475, 3.914, 14.6], [6.322, 7.099, 14.256], [7.383, 8.023, 19.305], [4.129, 4.39, 16.04], [0.984, 3.906, 11.919], [1.59, 5.494, 13.392], [10.088, 5.081, 14.786], [2.353, 8.947, 13.915], [4.464, 6.521, 15.302], [2.247, 1.797, 14.767], [10.593, 7.18, 16.499], [8.542, 7.277, 14.828], [8.818, 1.082, 14.756], [8.029, 9.82, 15.787], [6.564, 0.924, 16.284], [1.866, 0.016, 18.027], [7.291, 2.958, 14.152], [8.819, 0.524, 17.719], [9.146, 8.684, 17.206], [9.725, 6.235, 12.499]]}, "notes_on_the_results": {"known_limit": "Where our DFT code holds a lanthanide's 4f shell in the core, it uses pslibrary's PAW files with an added f projector. That projector was set by agreement with VASP, so a repeat in VASP isn't wholly independent. "}, "run_times": ["melt and quench of 2 cells with the learned potential PET-MAD, 64 runs (164 atoms): 3,252 to 5,712 s each on 4 vCPUs (AMD EPYC, Intel Xeon).", "r²SCAN relaxation in VASP, 128 runs (164 atoms): 1,380 to 11,804 s each on 16 vCPUs (AMD EPYC, Intel Xeon).", "HSE06 single point in VASP, 4 runs (164 atoms): 1,364 to 2,276 s each on 16 vCPUs (AMD EPYC)."]}